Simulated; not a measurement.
{"formula": "CaIrO3", "space_group": "Cmcm", "property": "the elastic constants, and the bulk, shear and Young's moduli", "method": {"name": "small strains, starting from the crystal as relaxed in AM05", "program": "VASP 6.6.1", "run_in": "AM05", "as_run": ["VASP strained the relaxed crystal, in AM05."], "in_general": "The cell is strained slightly along each independent direction, its atoms are relaxed, and the elastic constants are read from the stresses, in the ground state's own method and magnetic order. The moduli are Hill's means for a dense polycrystal at 0 K. They say how a perfect crystal gives at first, and nothing of when it yields or breaks. Our DFT code, VASP or ABINIT gives the forces and stresses, and our own scripts fit the constants to them. Outside our DFT code they also relax the atoms, and they correct VASP's stress for its cutoff.", "caveats": ["The ground state's runs didn't search the filling of the open d or f shell, so a state of lower energy, perhaps with a gap, may have been missed."]}, "notes": ["VASP strained the relaxed crystal, in AM05."], "caution": "Some of these results are doubtful; see the notes after them.", "values": {"bulk_modulus_in_GPa": 170, "shear_modulus_in_GPa": 72, "Young's_modulus_in_GPa": 188}, "structure": {"cell": {"a": 3.173, "b": 9.693, "c": 7.251}, "sites": [["Ca", "4c", 0, 0.2482, 0.25], ["Ir", "4a", 0, 0, 0], ["O", "4c", 0, 0.9237, 0.25], ["O", "8f", 0, 0.3744, 0.5489]], "relaxed_in": "AM05", "starting_structure": "a measured one from the Crystallography Open Database"}, "notes_on_the_results": {"notes": ["Elastic constants in GPa (atoms relaxed under strains of about 2%, x along a and y in the plane of a and b): C₁₁ = 382, C₁₂ = 97.4, C₁₃ = 70.7, C₂₂ = 229, C₂₃ = 126, C₃₃ = 353, C₄₄ = 60.9, C₅₅ = 45.6, C₆₆ = 57.9.", "A polycrystal, by Hill's mean: bulk modulus 170 GPa, shear modulus 71.6 GPa, Young's modulus 188 GPa, Poisson's ratio 0.32.", "A strain moves atoms by up to 0.07 Å, so a constant may depend on the strain's size."]}, "run_times": {"this_calculation": ["The learned potential PET-OMat, finite-difference Hessian to precondition DFT's relaxation, 8 runs (10 atoms): 9 to 13 s each on 4 vCPUs, summing to 83 s.", "VASP, AM05 relaxation in a fixed cell for the elastic constants, 8 runs (10 atoms, 2,592 k-points, spin-polarised): from 39 min (2 steps) to 7.1 h (7 steps) on 16 vCPUs (AMD EPYC), summing to 23 h.", "VASP, AM05 single point for the elastic constants (10 atoms, 2,592 k-points, spin-polarised): 20 min on 16 vCPUs (AMD EPYC).", "Together these used 372 vCPU-hours."]}}